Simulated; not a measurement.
{"formula": "Sr3Ir2O9", "space_group": "R-3c", "property": "effective masses", "method": {"name": "r²SCAN without spin–orbit coupling or phonons, as the bare bands' conductivity masses, averaged over each edge's carriers at 300 K", "program": "The DFT code and BoltzTraP2 26.3.1"}, "notes": ["A carrier's mass is the harmonic mean over directions.", "The distance to the next band is the least at one k-point, among the states within 0.1 eV of the edge.", "Spin–orbit coupling on its heavy atoms can change the masses markedly.", "The moments are held in their order, which a real crystal may have lost at 300 K. Another order, even of nearly the same energy, can halve or double a heavy mass.", "Coordinates of k are in the reciprocal axes of the conventional cell.", "The remaining notes are on the crystal's structure and ground state.", "With spin–orbit coupling a gap in r²SCAN is usually too narrow, so it needn't be nearer the real one than the gap without.", "The magnetic orders were compared without spin–orbit coupling, which is strong on Ir, and can change which is lowest.", "r²SCAN can choose the wrong magnetic order, or give one to a crystal that really has none."], "caution": "Some of these results are doubtful; see the notes after them.", "structure": {"cell": {"a": 9.658, "c": 13.531}, "sites": [["Sr", "18e", 0.3347, 0, 0.25], ["Ir", "12c", 0, 0, 0.1472], ["O", "18e", 0.8452, 0, 0.25], ["O", "36f", 0.0022, 0.1707, 0.416]], "relaxed_in": "r²SCAN", "starting_structure": "a calculated one from the Alexandria database"}, "values": {"electron_mass_mₑ": 8.2, "electron_masses_by_direction_mₑ": {"in the ab plane": 6.9, "along c": 13}, "electron_density_of_states_mass_mₑ": 15, "effective_density_of_conduction_states_at_300_K_per_cm3": 1.5e+21, "conduction_bottom_at": "near k = (0, 0.26, 0.46)", "distance_to_the_next_conduction_band_of_its_spin_eV": 0.0, "hole_mass_mₑ": 3.6, "hole_masses_by_direction_mₑ": {"in the ab plane": 7.0, "along c": 1.8}, "hole_density_of_states_mass_mₑ": 11, "effective_density_of_valence_states_at_300_K_per_cm3": 9e+20, "valence_top_at": "zone-boundary point k = (0, 0.5, 1)", "distance_to_the_next_valence_band_of_its_spin_eV": 0.0}, "ground_state": {"method": "r²SCAN", "program": "dft", "energy_above_hull_meV_per_atom": 26, "magnetic_order": "antiferromagnetic"}, "notes_on_the_results": {"notes": ["HSE06 puts the conduction bottom at Γ, so the electrons' masses may differ from these.", "HSE06 puts the valence top at Γ, so the holes' masses may differ from these.", "The gap of these bands, 1.05 eV, is well under HSE06's, 2.24, so their edges may be other states than the real ones, or have other shapes.", "The remaining notes are on the crystal's structure and ground state.", "The crystal lies 26 meV per atom above another structure of this formula, one from our own calculations in space group Cm.", "Without a U, the gap in r²SCAN of a compound with moments on an open d shell can be several times too narrow."], "on_the_method": {"known_error": "We have no test on magnets or on bands as narrow as its electrons' and holes', whose masses depend strongly on the functional, and whose real carriers often hop as small polarons."}}, "run_times": {"this_property": ["r²SCAN single point with band energies, 6 runs (28 atoms, 108 k-points, spin-polarised): from 21 s (bands at 1 k-point) to 3.7 min (bands at 320 k-points) on 16 vCPUs (AMD EPYC), summing to 11 min.", "BoltzTraP2, band interpolation and Boltzmann transport (28 atoms, 24 bands, 418 irreducible k-points): 7 s on 4 vCPUs (AMD EPYC).", "Together these used 2.9 vCPU-hours."]}}